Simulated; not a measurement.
{"formula": "SrLa3Al8", "space_group": "R3m", "property": "plasma frequency and Fermi velocity", "method": {"name": "r²SCAN", "program": "The DFT code and BoltzTraP2 26.3.1", "known_error": "In our tests on 28 metals, its plasma frequencies missed the measured ones by 13% in the median and were mostly too high, most of all in the magnets Fe and FeSn, at 1.7 and 2.6 times the measured."}, "notes": ["BoltzTraP2 interpolated the bands from 663 irreducible k-points. The sums over the Fermi surface are at 300 K, without spin–orbit coupling. The plasma frequency is Drude's, unscreened. All electrons are taken to have one mean free path λ, which isn't calculated. Correlations that make electrons heavier are left out."], "values": {"plasma_frequency_eV": 3.3, "rms_fermi_velocity_1e5_m_per_s": 3.8, "resistivity_times_mean_free_path_1e-16_ohm_m2": 18.4, "lowest_plasma_frequency_eV": 3.18, "highest_plasma_frequency_eV": 3.36, "resistivity_times_mean_free_path_along_best_axis_1e-16_ohm_m2": 17.4, "resistivity_times_mean_free_path_along_worst_axis_1e-16_ohm_m2": 20.9}, "structure": {"cell": {"a": 5.766, "c": 28.236}, "sites": [["Sr", "3a", 0, 0, 0], ["La", "3a", 0, 0, 0.1243], ["La", "3a", 0, 0, 0.5], ["La", "3a", 0, 0, 0.6254], ["Al", "3a", 0, 0, 0.3125], ["Al", "3a", 0, 0, 0.8123], ["Al", "9b", 0.1663, 0.8337, 0.3966], ["Al", "9b", 0.1674, 0.8326, 0.8951]], "relaxed_in": "r²SCAN", "starting_structure": "a calculated one from the Alexandria database"}, "ground_state": {"method": "r²SCAN", "program": "dft", "energy_above_hull_meV_per_atom": 7, "magnetic_order": "none"}, "notes_on_the_results": {"notes": ["The plasma frequency is 3.36 eV in the ab plane and 3.18 along c, with a root mean square of 3.30. On their own k-mesh, these sums have 0.65 states per eV and atom at the Fermi level.", "The resistivity times λ is 17.4 × 10⁻¹⁶ Ω m² in the ab plane and 20.9 along c, with a harmonic mean of 18.4."]}, "run_times": {"this_property": ["r²SCAN single point with band energies (12 atoms, 196 k-points, bands at 35 k-points): 23 s on 4 vCPUs (AMD EPYC).", "r²SCAN single point with band energies, 6 runs (12 atoms, 196 k-points): from 16 s (bands at 98 k-points) to 42 s (bands at 663 k-points) on 16 vCPUs (AMD EPYC), summing to 3.0 min.", "BoltzTraP2, band interpolation and Boltzmann transport, 4 runs (12 atoms, 7 bands): from 4 s (35 irreducible k-points) to 9 s (663 irreducible k-points) on 4 vCPUs (AMD EPYC), summing to 27 s.", "Together these used 52 vCPU-minutes."]}}